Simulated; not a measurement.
{"formula": "NaGe3SbTe5", "space_group": "R3m", "property": "Mössbauer parameters", "of": {"nucleus": "121Sb"}, "method": {"name": "r²SCAN+rVV10", "program": "dft", "known_error": "In our tests its isomer shifts missed 16 measured ones by 0.5 mm/s on average, and its quadrupole couplings missed 83 measured ones of various elements, three of them Sb's, by 10% in the median."}, "notes": ["The parameters are for atoms at rest. Velocities are for the γ ray of 37.13 keV. The coupling is eQVzz, for the ground level's tabulated quadrupole moment Q of −543 mb (Stone, IAEA, INDC(NDS)-0833, 2021).", "The isomer shift is against InSb, from the density at the nucleus by a straight line that is fitted to the measured shifts of 16 sites. In our tests that line put InSb itself at +0.47 mm/s, and not at zero. How well it ranks similar crystals hasn't been tested.", "Spin–orbit coupling is left out, which can move the gradients at and beside Sb and Te. In our tests it moved some heavy elements' by next to nothing, and Bi's in Bi₂Se₃ by over half.", "The remaining notes are on the crystal's structure and ground state.", "Without spin–orbit coupling, a narrow gap in r²SCAN+rVV10 of a compound of Sb, Te, Hg or Tl can be too wide as well as too narrow.", "With spin–orbit coupling a gap in r²SCAN+rVV10 is usually too narrow, so it needn't be nearer the real one than the gap without."], "structure": {"cell": {"a": 4.247, "c": 54.648}, "sites": [["Na", "3a", 0, 0, 0], ["Ge", "3a", 0, 0, 0.1933], ["Ge", "3a", 0, 0, 0.3989], ["Ge", "3a", 0, 0, 0.796], ["Sb", "3a", 0, 0, 0.596], ["Te", "3a", 0, 0, 0.1024], ["Te", "3a", 0, 0, 0.2965], ["Te", "3a", 0, 0, 0.4994], ["Te", "3a", 0, 0, 0.7054], ["Te", "3a", 0, 0, 0.8962]], "relaxed_in": "r²SCAN+rVV10", "starting_structure": "a calculated one, made by putting other elements into a structure from the Materials Project or the Crystallography Open Database and relaxing it with the learned potential PET-OMat"}, "values": {"sites": {"Sb": {"isomer_shift_mm_per_s": -6.68, "quadrupole_coupling_mm_per_s": -1.43, "Vzz_1e21_V_per_m2": 3.26, "asymmetry": 0, "Vzz_axis": "along c"}}}, "ground_state": {"method": "r²SCAN+rVV10", "program": "dft", "energy_above_hull_meV_per_atom": 30, "magnetic_order": "none"}, "notes_on_the_results": {"notes": ["By Löwdin's projections, Sb's valence shell holds 1.94 s and 2.70 p electrons, of which the p orbital along the axis of Vzz holds 0.88 electrons, and the two across it 0.91 each on average. These counts move charge from anions to cations, so they compare only between sites with like neighbours, and to about 0.03 electron. In our tests an imbalance of under 0.2 electron followed the gradient poorly. In a few test crystals an s electron was worth about −19 mm/s of shift, and a p electron +1."]}, "run_times": {"this_property": ["r²SCAN+rVV10 single point with electric field gradients (10 atoms, 169 k-points): 39 s on 4 vCPUs (Intel Xeon).", "r²SCAN+rVV10 single point (10 atoms, 169 k-points): 53 s on 4 vCPUs (Intel Xeon).", "Together these used 6.1 vCPU-minutes."]}}